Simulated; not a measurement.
{"formula": "MnFe3Pt12", "space_group": "P4/mmm", "property": "magnetic ground state among collinear orders", "method": {"name": "r²SCAN", "program": "dft", "known_error": "On metals of V to Ni other than oxides and halides in our tests, it told rightly whether a magnet has a net moment or is an antiferromagnet in 82 of 96, made strong magnets' net moments 14% too large on average, and gave moments to 13 of 22 that have no magnetic order. Its competing phases and elements may have used any of our builds. Put on one zero, their energies agreed within 0.13 meV per atom in nine of ten, but about one magnetic run in fifty ended in another state."}, "notes": ["The moments are spins alone, and a site's is that within a sphere whose radius is about 0.4 of its atom's shortest bond.", "A label such as Fe1 counts that element's sites, in the structure's order.", "The values with spin–orbit coupling rest on a further run, with no atom moved and the spins started along c. All the others leave it out.", "Moments that are too large can reverse the polarisation's sign, as they do in iron.", "r²SCAN puts the magnetic metals Cr, Fe and Co too low in energy beside many of their compounds, so one that has been made can seem unstable, most of all where that element is among its competing phases.", "In our tests r²SCAN made most magnetic metals' net moments too large, a few by over half. A weak moment can be several times too large, and even a large one may not be real."], "caution": "Some of these results are doubtful; see the notes after them.", "values": {"magnetic_order": "ferrimagnetic", "kind_of_order_is_decided_in_this_method": false, "net_moment_μB_per_formula_unit": 0.35, "magnetisation_T": 0.017, "site_moments_μB": {"Mn": -4.11, "Fe1": -3.6, "Fe2": 3.61, "Pt2": -0.15, "Pt3": 0.2, "Pt4": 0.15}, "spin_polarisation_at_fermi_level_percent": -6, "with_spin_orbit": {"sizes_of_spin_moments_μB": {"Mn": 4.11, "Fe": 3.59, "Pt": {"from": 0.01, "to": 0.19}}, "net_spin_moment_μB_per_formula_unit": 0.14}, "without_it_on_the_same_k_points": {"sizes_of_spin_moments_μB": {"Mn": 4.12, "Fe": 3.61, "Pt": {"from": 0.0, "to": 0.2}}, "net_spin_moment_μB_per_formula_unit": 0.23}, "list_of_orders": [{"order": "the ground state's order (spins opposed in all of the Fe2–Mn pairs at 3.89 Å, none of the Mn–Mn pairs at 3.90 Å and all of the Fe1–Fe2 pairs at 3.90 Å)", "energy_meV_per_magnetic_atom": -1.5}, {"order": "spins opposed in none of the Fe2–Mn pairs at 3.89 Å, all of the Mn–Mn pairs at 3.90 Å and none of the Fe1–Fe2 pairs at 3.90 Å", "energy_meV_per_magnetic_atom": -0.2}, {"order": "parallel spins", "energy_meV_per_magnetic_atom": 0}, {"order": "Fe opposed to Mn (spins opposed in all of the Fe2–Mn pairs at 3.89 Å, none of the Mn–Mn pairs at 3.90 Å and none of the Fe1–Fe2 pairs at 3.90 Å)", "energy_meV_per_magnetic_atom": 31}]}, "structure": {"cell": {"a": 3.907, "c": 15.44}, "sites": [["Mn", "1a", 0, 0, 0], ["Fe", "1b", 0, 0, 0.5], ["Fe", "2g", 0, 0, 0.2503], ["Pt", "1c", 0.5, 0.5, 0], ["Pt", "1d", 0.5, 0.5, 0.5], ["Pt", "2h", 0.5, 0.5, 0.2514], ["Pt", "4i", 0, 0.5, 0.1277], ["Pt", "4i", 0, 0.5, 0.3757]], "relaxed_in": "r²SCAN", "starting_structure": "a calculated one from the Alexandria database"}, "ground_state": {"method": "r²SCAN", "program": "dft", "energy_above_hull_meV_per_atom": 3}, "notes_on_the_results": {"notes": ["By their coarse meshes of k-points, the list's energies can be several meV off.", "The polarisation is averaged over about 0.1 eV, and is negative since it favours the minority spin.", "The magnetic order is undecided, since the lowest states are too close to rank with confidence. One of them has a net moment of 19.2 μB per formula unit, and the values are for another. Spins are opposed in all of the Fe1–Fe2 pairs at 3.85 Å and in all of the Fe2–Mn pairs at 3.87 Å.", "This is the lowest state found from 14 collinear starts. The list's distances and energies, per Mn or Fe atom, are from rougher runs with fewer k-points, on the structure relaxed from parallel spins. With the two compared states relaxed and with the full k-points, this state lies 0.4 meV per Mn or Fe atom below parallel spins. The list leaves out further states, from +6.5 up."]}}